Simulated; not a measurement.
{"formula": "C32H40N2O4", "space_group": "P1", "property": "Bader charges", "method": {"name": "r²SCAN+rVV10, with Bader's analysis of the density", "program": "our DFT code", "known_error": "In our tests on over 100 crystals, our DFT code's and VASP's mean charges of an element differed by 0.01 e in the median, and by about 0.3 e at most, in perchlorates, where our DFT code's match a calculation with all the electrons."}, "notes": ["Sites are numbered by element in the order of the structure's list, and are given only where an element's atoms differ by 0.05 e or more.", "A Bader charge is not an oxidation state: in a salt it's usually smaller, and in an alloy it also counts how the atoms share the space.", "Our own script averages the atoms' charges, and gives any maximum of the density on a bond between two like atoms of a non-metal or metalloid to those atoms.", "The remaining notes are on the crystal's structure and ground state.", "In a crystal of molecules, the gap in r²SCAN+rVV10 was typically 35 to 45% narrower than by G₀W₀ in our tests."], "structure": {"cell": {"a": 7.846, "b": 8.225, "c": 10.41, "alpha": 84.09, "beta": 86.95, "gamma": 76.03}, "sites": [["C", "1a", 0, 0, 0], ["C", "1a", 0.008, 0.5402, 0.7722], ["C", "1a", 0.0154, 0.4484, 0.0086], ["C", "1a", 0.0216, 0.9842, 0.2388], ["C", "1a", 0.0398, 0.0489, 0.6416], ["C", "1a", 0.067, 0.0298, 0.874], ["C", "1a", 0.0921, 0.0128, 0.1062], ["C", "1a", 0.2068, 0.0864, 0.6248], ["C", "1a", 0.2344, 0.0708, 0.8561], ["C", "1a", 0.2571, 0.0543, 0.0886], ["C", "1a", 0.3013, 0.099, 0.7298], ["C", "1a", 0.3266, 0.0815, 0.9672], ["C", "1a", 0.363, 0.6316, 0.1908], ["C", "1a", 0.3808, 0.6942, 0.4646], ["C", "1a", 0.417, 0.5131, 0.4324], ["C", "1a", 0.4359, 0.3217, 0.2569], ["C", "1a", 0.441, 0.6122, 0.0537], ["C", "1a", 0.4618, 0.4928, 0.2866], ["C", "1a", 0.5841, 0.4027, 0.4994], ["C", "1a", 0.6303, 0.7371, 0.8146], ["C", "1a", 0.6395, 0.6019, 0.0445], ["C", "1a", 0.6564, 0.4982, 0.279], ["C", "1a", 0.6859, 0.4214, 0.8553], ["C", "1a", 0.6912, 0.8433, 0.5706], ["C", "1a", 0.7178, 0.5807, 0.905], ["C", "1a", 0.7356, 0.3814, 0.3965], ["C", "1a", 0.7313, 0.748, 0.6895], ["C", "1a", 0.7417, 0.4686, 0.1462], ["C", "1a", 0.9, 0.6514, 0.6707], ["C", "1a", 0.9176, 0.5744, 0.9046], ["C", "1a", 0.9341, 0.4754, 0.1425], ["C", "1a", 0.9724, 0.0221, 0.7638], ["H", "1a", 0.0148, 0.3217, 0.9861], ["H", "1a", 0.0277, 0.4071, 0.7563], ["H", "1a", 0.0617, 0.6245, 0.5018], ["H", "1a", 0.1396, 0.5642, 0.77], ["H", "1a", 0.1534, 0.4548, 0.005], ["H", "1a", 0.2061, 0.0839, 0.4387], ["H", "1a", 0.2228, 0.6331, 0.1925], ["H", "1a", 0.2775, 0.3408, 0.4751], ["H", "1a", 0.2581, 0.7683, 0.4236], ["H", "1a", 0.2959, 0.3239, 0.2613], ["H", "1a", 0.3272, 0.0635, 0.1733], ["H", "1a", 0.3709, 0.6982, 0.5694], ["H", "1a", 0.3734, 0.7534, 0.2186], ["H", "1a", 0.3716, 0.7183, 0.9893], ["H", "1a", 0.4278, 0.1309, 0.7148], ["H", "1a", 0.4155, 0.4992, 0.0195], ["H", "1a", 0.4532, 0.1138, 0.9545], ["H", "1a", 0.4854, 0.2913, 0.1604], ["H", "1a", 0.5021, 0.2186, 0.325], ["H", "1a", 0.4854, 0.7536, 0.4278], ["H", "1a", 0.4948, 0.7349, 0.7964], ["H", "1a", 0.5598, 0.2811, 0.5372], ["H", "1a", 0.546, 0.4336, 0.8422], ["H", "1a", 0.5736, 0.9366, 0.5423], ["H", "1a", 0.6128, 0.4627, 0.5817], ["H", "1a", 0.6207, 0.8497, 0.8655], ["H", "1a", 0.6579, 0.7237, 0.0696], ["H", "1a", 0.6615, 0.6268, 0.296], ["H", "1a", 0.7365, 0.3422, 0.1236], ["H", "1a", 0.7339, 0.31, 0.9219], ["H", "1a", 0.7521, 0.3971, 0.7621], ["H", "1a", 0.7765, 0.2511, 0.3721], ["H", "1a", 0.8521, 0.4135, 0.4298], ["H", "1a", 0.8587, 0.8785, 0.3448], ["H", "1a", 0.8443, 0.9939, 0.777], ["H", "1a", 0.8733, 0.9685, 0.0136], ["H", "1a", 0.9273, 0.7006, 0.9246], ["H", "1a", 0.9427, 0.5985, 0.1703], ["H", "1a", 0.9681, 0.0411, 0.5572], ["H", "1a", 1.0061, 0.3799, 0.2139], ["O", "1a", 0.086, 0.0221, 0.3336], ["O", "1a", 0.2603, 0.4616, 0.4771], ["O", "1a", 0.2765, 0.1135, 0.5045], ["O", "1a", 0.8872, 0.9144, 0.2481], ["N", "1a", 0.8234, 0.8038, 0.4842], ["N", "1a", 0.9496, 0.6867, 0.5474]], "relaxed_in": "r²SCAN+rVV10", "starting_structure": "a measured one from the Crystallography Open Database"}, "values": {"mean_charges_e": {"C": 0.11, "H": 0.07, "O": -1.24, "N": -0.84}, "charges_of_unlike_sites_e": {"C1": -0.04, "C2": 0.04, "C3": 0.02, "C4": 1.66, "C5": -0.03, "C6": -0.01, "C7": -0.01, "C8": 0.52, "C9": -0.01, "C10": -0.02, "C11": -0.01, "C12": -0.03, "C13": 0.01, "C14": -0.02, "C15": 0.52, "C16": -0.04, "C17": 0.01, "C18": 0.05, "C19": -0.01, "C20": 0.03, "C21": 0.03, "C22": 0.03, "C23": -0.03, "C24": 0.46, "C25": 0.06, "C26": 0.0, "C27": -0.02, "C28": 0.04, "C29": 0.44, "C30": 0.04, "C31": 0.02, "C32": -0.03, "H1": 0.0, "H2": 0.03, "H3": 0.53, "H4": 0.03, "H5": -0.01, "H6": 0.66, "H7": 0.0, "H8": 0.61, "H9": 0.03, "H10": 0.01, "H11": 0.07, "H12": 0.0, "H13": -0.01, "H14": 0.0, "H15": 0.05, "H16": -0.02, "H17": 0.04, "H18": 0.0, "H19": 0.0, "H20": 0.02, "H21": 0.01, "H22": -0.01, "H23": 0.0, "H24": 0.1, "H25": 0.01, "H26": -0.01, "H27": -0.02, "H28": -0.02, "H29": -0.02, "H30": 0.0, "H31": 0.01, "H32": 0.0, "H33": 0.0, "H34": 0.64, "H35": 0.06, "H36": 0.07, "H37": -0.02, "H38": 0.0, "H39": 0.1, "H40": 0.0, "O1": -1.28, "O2": -1.19, "O3": -1.23, "O4": -1.24, "N1": -0.79, "N2": -0.89}, "mean_basin_volumes_Å3": {"C": 8.6, "H": 6.3, "O": 16.9, "N": 13.6}}, "ground_state": {"method": "r²SCAN+rVV10", "program": "our DFT code", "energy_above_hull_meV_per_atom": 119, "magnetic_order": "none"}, "notes_on_the_results": {"notes": ["The basins leave out 4% of the cell, where the density is under 0.001 electrons per bohr³.", "The remaining notes are on the crystal's structure and ground state.", "Its volume ends 6% smaller than in the measured structure from which it began. The calculation leaves out thermal and zero-point expansion."]}, "run_times": {"this_property": ["Our DFT code, r²SCAN+rVV10 single point with Bader charges (78 atoms, 64 k-points): 43 s on 16 vCPUs (AMD EPYC)."]}}